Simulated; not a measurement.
{"material": "V₂C on Ge(001)", "family": "metallic compounds on silicon and germanium", "design": {"semiconductor": "Ge", "face": "(001)", "contact": "V2C"}, "name": "V₂C on Ge(001)", "semiconductor": "Ge", "semiconductor_face": "(001)", "contact": "V2C", "contact_structure": "relaxed from COD 1533881", "contact_space_group": "Pbcn", "spin": "none, so any magnetic order is left out", "terminating_element": null, "segregated_element": null, "method": "Periodic cells of alternating semiconductor and contact, each with two interfaces and its own orientation of the contact, which takes the strain. The learned potential PET-MAD chose each cell's endings and arrangement. Our DFT code then relaxed all but the semiconductor's middle in r²SCAN (PAW, 480 eV). A barrier joins r²SCAN's Fermi level to the bulk's HSE06 band edges through the electrostatic potential in that middle, with spin–orbit coupling in the valence edge. It and the interface energy are means of the cell's two interfaces. The interface energy is against the bulk semiconductor and the strained contact, whose strain energy is the learned potential's, at the chemical potentials given, which are in the middle of any range that is left free, and against the pure element for any added atoms. That with no reservoir has each cell at the potentials that favour it least, of those that the two crystals allow. A relaxation has settled once its forces are under 0.12 eV/Å and the next step promises under 0.03 eV, or once they are under 0.35 eV/Å and two steps have gained under 0.03 eV.", "check_against_measurements": {"summary": "This method failed its comparison with measurements on such contacts. Against published barriers of 12 compound contacts on Si and Ge, half of them sputtered nitrides and most with one reading, it was 0.30 eV off (root mean square). The difference between two contacts was 0.36 eV off, which is worse than the 0.26 eV of predicting none, and had the right sign in only 7 of 18 pairs that differ by 0.2 eV or more. Three of the nitrides, including the worst miss, had an amorphous layer at the interface, which the calculation lacks, but it fails without them too. SiGe and interface energies are unchecked. So these values are this method's, and aren't known to be a real contact's.", "properties": {}}, "known_limit": "In the comparison with measurements, six of the seven contacts on Ge whose electron barriers were calculated under 0.35 eV measure 0.49 to 0.60 eV. So a low calculated electron barrier on Ge, or a high one for holes, is probably not a real contact's.", "notes": ["with one cell, the barrier is that of the arrangement found, and another search could give a different one", "every interface is clean and at 0 K; the search lets the outer 3 to 4 Å of each crystal mix, which for a reactive metal can take up most or all of the contact, as that may be only 11 Å thick", "the search is short and can miss the lowest arrangement, and the barriers have no image lowering or band bending", "the k-mesh is shifted to leave out the zone's centre, so states at a band's very edge aren't sampled; a negative barrier means that the Fermi level lies in the band, and its size is rough", "VASP supplied the band edges' small steps from the k-mesh to the true extrema, and the spin–orbit shift"], "electron_barrier_eV": 0.59, "hole_barrier_eV": 0.06, "hse06_band_gap_eV": 0.65, "interface_energy_J_per_m2": 1.62, "interface_energy_with_no_reservoir_J_per_m2": 1.97, "values_are": "means over the cells", "cells_without_a_result": 0, "barrier_standard_error_eV": 0.14, "barrier_standard_error_is": "from the 0.14 eV by which such a contact's cells usually scatter", "chemical_potentials_against_the_elements_eV": {"Ge": 0.0, "V": -0.45, "C": -0.9}, "cells": [{"contact_face": "(101)", "contact_strains_percent": [2.1, -4.8], "area_angstrom2": 112.7, "formula": "C49Ge120V109", "electron_barrier_eV": 0.59, "hole_barrier_eV": 0.06, "interface_energy_J_per_m2": 1.62, "k_mesh": [4, 2, 1], "largest_force_eV_per_angstrom": 0.077, "relaxation_settled": true, "thickest_mixed_layer_angstrom": 0.7, "contact_atoms": 158, "contact_atoms_over_3.6_angstrom_from_the_semiconductors": 99, "structure_from_the_learned_potential": {"lattice_angstrom": [[4.013, 8.027, 0.0], [-12.04, 4.013, 0.0], [2.761, 1.592, 39.142]], "species": ["V", "V", "V", "V", "V", "V", "C", "C", "C", "C", "C", "C", "V", "V", "V", "V", "V", "V", "V", "V", "V", "V", "V", "V", "C", "C", "C", "V", "C", "V", "V", "V", "V", "V", "Ge", "Ge", "Ge", "Ge", "Ge", "V", "V", "Ge", "Ge", "Ge", "Ge", "Ge", "Ge", "Ge", "Ge", "Ge", "Ge", "Ge", "Ge", "Ge", "Ge", "Ge", "Ge", "Ge", "Ge", "Ge", "Ge", "Ge", "Ge", "Ge", "Ge", "Ge", "Ge", "Ge", "Ge", "Ge", "Ge", "Ge", "Ge", "Ge", "Ge", "Ge", "Ge", "Ge", "Ge", "Ge", "Ge", "Ge", "Ge", "Ge", "Ge", "Ge", "Ge", "Ge", "Ge", "Ge", "Ge", "Ge", "Ge", "Ge", "Ge", "Ge", "Ge", "Ge", "Ge", "Ge", "Ge", "Ge", "Ge", "Ge", "Ge", "Ge", "Ge", "Ge", "Ge", "Ge", "Ge", "Ge", "Ge", "Ge", "Ge", "Ge", "Ge", "Ge", "Ge", "Ge", "Ge", "Ge", "Ge", "Ge", "Ge", "Ge", "Ge", "Ge", "Ge", "Ge", "Ge", "Ge", "Ge", "Ge", "Ge", "Ge", "Ge", "Ge", "Ge", "Ge", "Ge", "Ge", "Ge", "Ge", "Ge", "Ge", "Ge", "Ge", "Ge", "Ge", "Ge", "Ge", "Ge", "Ge", "Ge", "V", "V", "V", "V", "V", "C", "C", "C", "V", "V", "Ge", "V", "V", "V", "V", "V", "V", "V", "V", "V", "V", "C", "C", "C", "C", "C", "C", "V", "V", "V", "V", "V", "V", "V", "V", "V", "V", "V", "V", "C", "C", "C", "C", "C", "C", "V", "V", "V", "V", "V", "V", "V", "V", "V", "V", "V", "V", "C", "C", "C", "C", "C", "C", "V", "V", "V", "V", "V", "V", "V", "V", "V", "V", "V", "V", "C", "C", "C", "C", "C", "C", "V", "V", "V", "V", "V", "V", "V", "V", "V", "V", "V", "V", "C", "C", "C", "C", "C", "C", "V", "V", "V", "V", "V", "V", "V", "V", "V", "V", "V", "V", "C", "C", "C", "C", "C", "C", "V", "V", "V", "V", "V", "V"], "cartesian_positions_angstrom": [[-6.908, 5.623, -14.836], [-0.207, 0.206, -14.847], [-9.591, 4.989, -14.8], [-4.245, 6.344, -14.82], [-1.544, 6.922, -14.827], [1.089, 7.653, -14.802], [-2.61, 5.238, -14.583], [-3.286, 1.615, -14.596], [-7.946, 3.927, -14.525], [-4.604, 8.32, -14.51], [-9.914, 6.96, -14.504], [2.715, 6.547, -14.506], [-3.759, 3.578, -14.458], [-6.339, 2.816, -14.348], [-7.673, 9.506, -14.294], [-5.071, 10.294, -14.28], [-0.988, 4.138, -14.248], [1.598, 4.865, -14.157], [-1.856, 1.773, -13.21], [-0.643, 9.074, -13.195], [-8.493, 7.17, -13.09], [-3.242, 8.438, -13.071], [0.829, 2.411, -13.062], [-5.88, 7.82, -13.025], [-0.197, 0.683, -12.918], [-6.872, 6.127, -12.877], [-1.587, 7.37, -12.851], [-2.616, 5.666, -12.647], [0.335, 4.314, -12.618], [2.722, 7.059, -12.589], [-7.935, 4.448, -12.581], [-5.34, 4.989, -12.507], [-6.667, 11.604, -12.401], [-0.041, 6.251, -12.233], [-3.476, 3.366, -11.975], [-6.23, 2.585, -11.769], [-4.662, 10.08, -11.742], [-7.832, 9.245, -11.702], [0.92, 8.424, -11.466], [-1.13, 3.734, -11.35], [1.872, 4.236, -11.302], [-4.182, 6.827, -11.151], [-9.586, 5.713, -11.11], [-0.269, 1.238, -10.918], [-1.771, 6.115, -10.162], [1.66, 6.333, -10.098], [-6.234, 5.814, -10.082], [-6.202, 10.033, -9.894], [-2.865, 2.082, -9.611], [-5.411, 2.128, -9.516], [-10.06, 7.894, -8.824], [-10.038, 4.25, -8.758], [-6.12, 7.902, -8.643], [-1.916, 4.158, -8.554], [-1.97, 7.99, -8.528], [1.927, 8.059, -8.365], [-5.964, 4.137, -8.295], [-8.126, 8.001, -7.206], [-4.068, 8.026, -7.194], [0.098, 3.969, -7.182], [-11.976, 4.026, -7.161], [-8.108, 4.026, -7.128], [-3.908, 4.118, -7.02], [-0.061, 7.956, -6.968], [0.004, 1.994, -5.699], [0.008, 5.924, -5.651], [-8.047, 6.033, -5.7], [-8.03, 10.018, -5.735], [-4.003, 2.026, -5.666], [-3.997, 6.106, -5.643], [-4.027, 10.032, -5.717], [-6.02, 10.033, -4.257], [-10.033, 6.02, -4.257], [-6.02, 2.007, -4.257], [-6.02, 6.02, -4.257], [2.007, 6.02, -4.257], [-2.007, 2.007, -4.257], [-2.007, 6.02, -4.257], [-10.033, 4.013, -2.838], [-10.033, 8.027, -2.838], [-6.02, 4.013, -2.838], [-6.02, 8.027, -2.838], [2.007, 8.027, -2.838], [-2.007, 4.013, -2.838], [-2.007, 8.027, -2.838], [-4.013, 8.027, -1.419], [-8.027, 4.013, -1.419], [0.0, 8.027, -1.419], [-4.013, 4.013, -1.419], [-8.027, 8.027, -1.419], [0.0, 0.0, -1.419], [0.0, 4.013, -1.419], [-4.013, 10.033, 0.0], [-8.027, 6.02, 0.0], [-4.013, 2.007, 0.0], [-4.013, 6.02, 0.0], [-8.027, 10.033, 0.0], [0.0, 2.007, 0.0], [0.0, 6.02, 0.0], [-2.007, 6.02, 1.419], [-6.02, 2.007, 1.419], [2.007, 6.02, 1.419], [-2.007, 2.007, 1.419], [-6.02, 6.02, 1.419], [-6.02, 10.033, 1.419], [-10.033, 6.02, 1.419], [-2.007, 8.027, 2.838], [-6.02, 4.013, 2.838], [2.007, 8.027, 2.838], [-2.007, 4.013, 2.838], [-6.02, 8.027, 2.838], [-10.033, 4.013, 2.838], [-10.033, 8.027, 2.838], [0.0, 4.013, 4.257], [0.0, 8.027, 4.257], [-8.027, 8.027, 4.257], [0.0, 0.0, 4.257], [-4.013, 4.013, 4.257], [-4.013, 8.027, 4.257], [-8.027, 4.013, 4.257], [0.054, 6.052, 5.69], [-4.034, 2.01, 5.729], [-8.085, 10.049, 5.677], [0.057, 1.962, 5.694], [-3.947, 6.002, 5.644], [-4.129, 10.062, 5.692], [-8.056, 5.999, 5.688], [-5.981, 5.97, 6.98], [-1.947, 6.056, 7.088], [-6.145, 2.076, 7.097], [-1.944, 1.873, 7.108], [-6.154, 10.115, 7.146], [2.024, 6.069, 7.197], [-10.014, 5.932, 7.232], [-6.047, 7.976, 8.31], [-1.602, 3.937, 8.36], [-2.137, 8.112, 8.495], [-10.026, 8.028, 8.543], [-6.06, 4.105, 8.576], [2.051, 8.024, 8.794], [-10.135, 3.939, 8.859], [-3.754, 3.999, 9.344], [-7.942, 7.643, 9.84], [-0.185, 8.157, 9.931], [-4.228, 8.263, 9.914], [0.176, 3.827, 10.212], [-0.038, 0.319, 10.604], [-4.819, 10.683, 10.73], [-6.642, 5.195, 10.816], [-3.71, 5.89, 10.836], [-0.92, 6.05, 11.0], [-3.562, 2.964, 11.563], [-6.908, 9.194, 11.527], [-6.331, 2.356, 11.603], [-9.628, 8.629, 11.822], [-8.12, 6.604, 12.248], [1.086, 2.373, 12.345], [-1.582, 1.448, 12.435], [-0.39, 8.688, 12.438], [-5.257, 7.21, 12.461], [-9.46, 5.174, 12.484], [1.349, 7.764, 12.614], [-1.938, 3.396, 12.69], [-6.453, 11.474, 12.744], [3.05, 6.804, 12.75], [-2.942, 8.089, 12.884], [-7.889, 4.01, 12.85], [-5.208, 4.714, 12.881], [-2.44, 5.361, 12.977], [0.496, 6.014, 13.1], [-7.349, 8.93, 13.964], [-4.726, 9.602, 14.019], [-3.407, 2.916, 14.153], [-6.12, 2.229, 14.155], [-0.716, 3.614, 14.163], [2.09, 4.221, 14.22], [-7.673, 10.906, 14.253], [-1.01, 5.547, 14.372], [-6.436, 4.182, 14.333], [0.954, 2.578, 14.343], [-5.731, 7.848, 14.328], [-0.427, 9.234, 14.401], [-0.135, 0.846, 14.526], [-6.853, 6.156, 14.547], [-9.497, 5.479, 14.567], [1.23, 8.209, 14.617], [-1.403, 7.465, 14.735], [-4.154, 6.748, 14.773], [0.387, 5.798, 15.833], [-6.347, 11.157, 15.749], [-5.02, 4.472, 15.804], [3.06, 6.451, 15.725], [-7.698, 3.769, 15.792], [-2.293, 5.084, 15.872], [1.996, 4.719, 16.107], [-4.74, 10.05, 15.979], [-3.404, 3.378, 16.082], [-8.132, 5.706, 16.045], [-2.743, 7.032, 16.143], [2.616, 8.389, 16.039], [-8.412, 7.656, 16.34], [-3.096, 9.004, 16.349], [-1.743, 2.321, 16.326], [0.927, 2.995, 16.333], [-5.769, 8.344, 16.283], [-4.431, 1.66, 16.374], [-9.44, 5.241, 17.497], [-4.085, 6.566, 17.543], [1.288, 7.923, 17.502], [-0.068, 0.563, 17.488], [-6.769, 5.91, 17.492], [-1.4, 7.264, 17.558], [-0.386, 2.526, 17.768], [-7.055, 7.875, 17.764], [-1.737, 9.222, 17.797], [-10.467, 3.519, 17.746], [-5.134, 4.857, 17.789], [0.247, 6.203, 17.795], [-7.521, 9.821, 18.001], [-6.212, 3.139, 18.027], [-0.835, 4.474, 18.025], [-4.846, 10.46, 17.981], [-3.521, 3.781, 18.037], [1.859, 5.121, 18.042], [0.988, 2.77, 19.222], [-5.705, 8.126, 19.223], [-0.353, 9.46, 19.235], [-8.36, 7.421, 19.223], [-3.032, 8.776, 19.243], [-1.676, 2.077, 19.224], [-9.445, 5.696, 19.459], [-4.096, 7.038, 19.484], [1.268, 8.38, 19.463], [-7.512, 2.686, 19.473], [-2.134, 4.021, 19.477], [-8.804, 9.37, 19.476], [-7.807, 4.646, 19.734], [-2.449, 5.984, 19.739], [2.91, 7.317, 19.733], [-10.481, 3.976, 19.721], [-5.144, 5.324, 19.748], [0.236, 6.664, 19.742], [-4.799, 10.248, 20.926], [-3.467, 3.557, 20.911], [1.92, 4.882, 20.92], [-7.468, 9.584, 20.92], [-6.146, 2.897, 20.918], [-0.776, 4.234, 20.91], [-7.775, 11.539, 21.175], [-6.456, 4.858, 21.18], [-1.088, 6.2, 21.17], [-5.83, 8.529, 21.202], [-4.499, 1.842, 21.206], [0.864, 3.172, 21.189], [-6.908, 6.807, 21.431], [-1.552, 8.145, 21.429], [-0.204, 1.437, 21.416], [-4.221, 7.45, 21.442], [1.136, 8.784, 21.436], [-9.563, 6.103, 21.435], [-10.452, 3.744, 22.663], [-5.094, 5.109, 22.634], [0.301, 6.436, 22.607], [-7.757, 4.404, 22.628], [-2.396, 5.746, 22.609], [2.972, 7.062, 22.641], [-4.815, 10.705, 22.884], [-3.482, 4.015, 22.851], [1.894, 5.337, 22.892], [-2.835, 7.704, 22.883], [-1.488, 0.982, 22.874], [-8.184, 6.36, 22.89], [-3.17, 9.665, 23.172], [-1.838, 2.938, 23.103], [-8.505, 8.316, 23.183], [-5.864, 9.003, 23.158], [-4.522, 2.304, 23.166], [0.852, 3.629, 23.136]]}, "structure_relaxed_in_r2scan": {"lattice_angstrom": [[4.013, 8.027, 0.0], [-12.04, 4.013, 0.0], [2.667, 1.551, 39.066]], "species": ["V", "V", "V", "V", "V", "V", "C", "C", "C", "C", "C", "C", "V", "V", "V", "V", "V", "V", "V", "V", "V", "V", "V", "V", "C", "C", "C", "V", "C", "V", "V", "V", "V", "V", "Ge", "Ge", "Ge", "Ge", "Ge", "V", "V", "Ge", "Ge", "Ge", "Ge", "Ge", "Ge", "Ge", "Ge", "Ge", "Ge", "Ge", "Ge", "Ge", "Ge", "Ge", "Ge", "Ge", "Ge", "Ge", "Ge", "Ge", "Ge", "Ge", "Ge", "Ge", "Ge", "Ge", "Ge", "Ge", "Ge", "Ge", "Ge", "Ge", "Ge", "Ge", "Ge", "Ge", "Ge", "Ge", "Ge", "Ge", "Ge", "Ge", "Ge", "Ge", "Ge", "Ge", "Ge", "Ge", "Ge", "Ge", "Ge", "Ge", "Ge", "Ge", "Ge", "Ge", "Ge", "Ge", "Ge", "Ge", "Ge", "Ge", "Ge", "Ge", "Ge", "Ge", "Ge", "Ge", "Ge", "Ge", "Ge", "Ge", "Ge", "Ge", "Ge", "Ge", "Ge", "Ge", "Ge", "Ge", "Ge", "Ge", "Ge", "Ge", "Ge", "Ge", "Ge", "Ge", "Ge", "Ge", "Ge", "Ge", "Ge", "Ge", "Ge", "Ge", "Ge", "Ge", "Ge", "Ge", "Ge", "Ge", "Ge", "Ge", "Ge", "Ge", "Ge", "Ge", "Ge", "Ge", "Ge", "Ge", "Ge", "V", "V", "V", "V", "V", "C", "C", "C", "V", "V", "Ge", "V", "V", "V", "V", "V", "V", "V", "V", "V", "V", "C", "C", "C", "C", "C", "C", "V", "V", "V", "V", "V", "V", "V", "V", "V", "V", "V", "V", "C", "C", "C", "C", "C", "C", "V", "V", "V", "V", "V", "V", "V", "V", "V", "V", "V", "V", "C", "C", "C", "C", "C", "C", "V", "V", "V", "V", "V", "V", "V", "V", "V", "V", "V", "V", "C", "C", "C", "C", "C", "C", "V", "V", "V", "V", "V", "V", "V", "V", "V", "V", "V", "V", "C", "C", "C", "C", "C", "C", "V", "V", "V", "V", "V", "V", "V", "V", "V", "V", "V", "V", "C", "C", "C", "C", "C", "C", "V", "V", "V", "V", "V", "V"], "cartesian_positions_angstrom": [[-6.886, 5.756, -14.819], [-0.13, 0.298, -14.77], [-9.525, 5.069, -14.722], [-4.171, 6.442, -14.786], [-1.487, 7.038, -14.794], [1.182, 7.766, -14.748], [-2.53, 5.344, -14.54], [-3.234, 1.714, -14.549], [-7.873, 4.023, -14.461], [-4.555, 8.415, -14.486], [-9.864, 7.038, -14.431], [2.788, 6.639, -14.421], [-3.654, 3.687, -14.44], [-6.288, 2.904, -14.295], [-7.62, 9.578, -14.23], [-5.015, 10.394, -14.244], [-0.909, 4.237, -14.196], [1.662, 4.96, -14.116], [-1.804, 1.91, -13.162], [-0.575, 9.188, -13.168], [-8.49, 7.287, -12.991], [-3.185, 8.568, -13.07], [0.852, 2.505, -13.005], [-5.864, 7.918, -13.039], [-0.145, 0.767, -12.836], [-6.84, 6.237, -12.854], [-1.541, 7.488, -12.818], [-2.533, 5.748, -12.586], [0.4, 4.445, -12.572], [2.765, 7.168, -12.503], [-7.844, 4.558, -12.501], [-5.28, 5.038, -12.63], [-6.576, 11.743, -12.37], [0.015, 6.388, -12.228], [-3.469, 3.467, -11.922], [-6.145, 2.678, -11.708], [-4.601, 10.155, -11.713], [-7.745, 9.358, -11.635], [0.972, 8.613, -11.392], [-1.095, 3.858, -11.366], [1.938, 4.343, -11.309], [-4.245, 6.887, -11.255], [-9.532, 5.808, -11.003], [-0.309, 1.317, -10.855], [-1.641, 6.135, -10.156], [1.717, 6.432, -10.106], [-6.328, 5.742, -10.157], [-6.115, 10.03, -9.839], [-2.907, 2.048, -9.43], [-5.436, 2.095, -9.438], [-10.032, 7.995, -8.8], [-10.039, 4.249, -8.74], [-6.101, 7.843, -8.667], [-1.947, 4.168, -8.541], [-1.976, 7.944, -8.48], [1.947, 8.056, -8.262], [-6.001, 4.139, -8.303], [-8.088, 7.998, -7.201], [-4.082, 7.991, -7.18], [0.087, 3.97, -7.187], [-11.95, 4.027, -7.118], [-8.116, 4.022, -7.105], [-3.944, 4.131, -7.018], [-0.069, 7.95, -6.924], [0.009, 2.004, -5.686], [0.004, 5.916, -5.632], [-8.05, 6.031, -5.692], [-8.02, 10.006, -5.723], [-4.007, 2.039, -5.662], [-4.004, 6.1, -5.628], [-4.034, 10.019, -5.717], [-6.02, 10.033, -4.257], [-10.033, 6.02, -4.257], [-6.02, 2.007, -4.257], [-6.02, 6.02, -4.257], [2.007, 6.02, -4.257], [-2.007, 2.007, -4.257], [-2.007, 6.02, -4.257], [-10.033, 4.013, -2.838], [-10.033, 8.027, -2.838], [-6.02, 4.013, -2.838], [-6.02, 8.027, -2.838], [2.007, 8.027, -2.838], [-2.007, 4.013, -2.838], [-2.007, 8.027, -2.838], [-4.013, 8.027, -1.419], [-8.027, 4.013, -1.419], [0.0, 8.027, -1.419], [-4.013, 4.013, -1.419], [-8.027, 8.027, -1.419], [0.0, 0.0, -1.419], [0.0, 4.013, -1.419], [-4.013, 10.033, 0.0], [-8.027, 6.02, 0.0], [-4.013, 2.007, 0.0], [-4.013, 6.02, 0.0], [-8.027, 10.033, 0.0], [0.0, 2.007, 0.0], [0.0, 6.02, 0.0], [-2.007, 6.02, 1.419], [-6.02, 2.007, 1.419], [2.007, 6.02, 1.419], [-2.007, 2.007, 1.419], [-6.02, 6.02, 1.419], [-6.02, 10.033, 1.419], [-10.033, 6.02, 1.419], [-2.007, 8.027, 2.838], [-6.02, 4.013, 2.838], [2.007, 8.027, 2.838], [-2.007, 4.013, 2.838], [-6.02, 8.027, 2.838], [-10.033, 4.013, 2.838], [-10.033, 8.027, 2.838], [0.0, 4.013, 4.257], [0.0, 8.027, 4.257], [-8.027, 8.027, 4.257], [0.0, 0.0, 4.257], [-4.013, 4.013, 4.257], [-4.013, 8.027, 4.257], [-8.027, 4.013, 4.257], [0.053, 6.057, 5.681], [-4.044, 2.016, 5.713], [-8.073, 10.05, 5.664], [0.049, 1.956, 5.688], [-3.949, 6.0, 5.636], [-4.119, 10.065, 5.694], [-8.046, 5.994, 5.678], [-5.969, 5.97, 6.968], [-1.944, 6.06, 7.072], [-6.13, 2.07, 7.095], [-1.966, 1.868, 7.075], [-6.152, 10.118, 7.15], [2.033, 6.064, 7.166], [-10.006, 5.918, 7.206], [-6.068, 7.973, 8.293], [-1.596, 3.935, 8.313], [-2.122, 8.106, 8.486], [-10.017, 8.016, 8.496], [-6.012, 4.106, 8.57], [2.015, 8.027, 8.748], [-10.072, 3.932, 8.884], [-3.721, 4.072, 9.354], [-7.956, 7.573, 9.786], [-0.182, 8.107, 9.946], [-4.234, 8.264, 9.855], [0.174, 3.767, 10.12], [-0.061, 0.294, 10.54], [-4.775, 10.61, 10.777], [-6.652, 5.134, 10.841], [-3.696, 5.961, 10.845], [-0.875, 5.976, 11.021], [-3.479, 2.969, 11.528], [-6.955, 9.145, 11.547], [-6.26, 2.449, 11.608], [-9.73, 8.644, 11.786], [-8.13, 6.621, 12.203], [1.078, 2.363, 12.318], [-1.507, 1.412, 12.42], [-0.335, 8.763, 12.429], [-5.243, 7.18, 12.466], [-9.487, 5.184, 12.457], [1.356, 7.802, 12.619], [-1.848, 3.404, 12.651], [-6.524, 11.447, 12.69], [3.033, 6.796, 12.734], [-2.93, 8.087, 12.898], [-7.939, 3.989, 12.857], [-5.152, 4.679, 12.918], [-2.412, 5.37, 12.983], [0.504, 6.073, 13.165], [-7.36, 8.914, 13.966], [-4.725, 9.605, 14.023], [-3.387, 2.925, 14.127], [-6.128, 2.228, 14.157], [-0.693, 3.616, 14.161], [2.073, 4.258, 14.208], [-7.696, 10.904, 14.245], [-1.02, 5.556, 14.366], [-6.451, 4.192, 14.315], [0.978, 2.571, 14.314], [-5.72, 7.843, 14.302], [-0.413, 9.242, 14.394], [-0.115, 0.847, 14.526], [-6.86, 6.159, 14.526], [-9.491, 5.452, 14.552], [1.235, 8.208, 14.636], [-1.406, 7.488, 14.735], [-4.152, 6.732, 14.776], [0.372, 5.843, 15.835], [-6.348, 11.175, 15.718], [-5.026, 4.466, 15.788], [3.051, 6.444, 15.718], [-7.694, 3.763, 15.786], [-2.274, 5.08, 15.892], [1.961, 4.725, 16.088], [-4.759, 10.052, 15.977], [-3.408, 3.38, 16.063], [-8.122, 5.711, 16.021], [-2.728, 7.035, 16.138], [2.639, 8.396, 16.031], [-8.432, 7.652, 16.311], [-3.121, 9.002, 16.348], [-1.753, 2.32, 16.312], [0.914, 2.991, 16.308], [-5.8, 8.341, 16.251], [-4.439, 1.669, 16.357], [-9.421, 5.248, 17.477], [-4.087, 6.588, 17.524], [1.299, 7.949, 17.491], [-0.062, 0.583, 17.483], [-6.755, 5.938, 17.466], [-1.394, 7.283, 17.566], [-0.399, 2.537, 17.755], [-7.084, 7.891, 17.742], [-1.756, 9.238, 17.784], [-10.461, 3.532, 17.72], [-5.124, 4.869, 17.769], [0.261, 6.222, 17.792], [-7.533, 9.844, 17.969], [-6.226, 3.163, 17.995], [-0.833, 4.494, 18.003], [-4.853, 10.458, 17.977], [-3.519, 3.777, 18.034], [1.863, 5.119, 18.03], [0.981, 2.81, 19.201], [-5.731, 8.168, 19.199], [-0.368, 9.504, 19.212], [-8.365, 7.43, 19.214], [-3.047, 8.789, 19.232], [-1.674, 2.087, 19.231], [-9.474, 5.716, 19.441], [-4.128, 7.064, 19.465], [1.242, 8.405, 19.452], [-7.51, 2.709, 19.456], [-2.12, 4.043, 19.464], [-8.796, 9.388, 19.459], [-7.837, 4.66, 19.713], [-2.475, 6.001, 19.711], [2.882, 7.325, 19.723], [-10.517, 3.996, 19.694], [-5.172, 5.348, 19.724], [0.221, 6.683, 19.736], [-4.802, 10.293, 20.913], [-3.464, 3.604, 20.895], [1.935, 4.91, 20.916], [-7.471, 9.628, 20.91], [-6.148, 2.945, 20.896], [-0.774, 4.281, 20.912], [-7.802, 11.576, 21.16], [-6.494, 4.901, 21.158], [-1.128, 6.24, 21.151], [-5.833, 8.57, 21.187], [-4.496, 1.887, 21.181], [0.869, 3.209, 21.169], [-6.934, 6.855, 21.406], [-1.572, 8.197, 21.378], [-0.214, 1.483, 21.388], [-4.239, 7.473, 21.427], [1.128, 8.813, 21.429], [-9.574, 6.116, 21.426], [-10.481, 3.809, 22.649], [-5.125, 5.168, 22.608], [0.287, 6.499, 22.566], [-7.773, 4.434, 22.626], [-2.425, 5.798, 22.596], [2.968, 7.097, 22.645], [-4.862, 10.748, 22.876], [-3.514, 4.078, 22.832], [1.871, 5.386, 22.876], [-2.845, 7.761, 22.849], [-1.488, 1.033, 22.853], [-8.194, 6.389, 22.881], [-3.197, 9.709, 23.123], [-1.862, 2.985, 23.067], [-8.544, 8.327, 23.183], [-5.906, 9.036, 23.153], [-4.548, 2.353, 23.141], [0.819, 3.672, 23.122]]}}], "notes_on_the_results": {"notes": ["the search could add or remove atoms at the chemical potentials given, as if from a reservoir, and the interface energy includes what that gained; had the two crystals been their only source, with pure elements left over, the same cells would give 1.97 J/m², or less if those elements reacted in turn"]}, "run_times": ["structure search with the learned potential PET-MAD, 2 runs (199 to 278 atoms): 1,163 to 1,680 s each on 16 vCPUs (AMD EPYC).", "r²SCAN relaxation in our DFT code (278 atoms): 543 s on 60 vCPUs (AMD EPYC).", "r²SCAN single point in our DFT code (278 atoms): 941 s on 60 vCPUs (AMD EPYC)."]}